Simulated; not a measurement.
{"formula": "YbMn2Si2", "space_group": "I4/mmm", "property": "altermagnetism and spin splitting", "method": {"name": "r²SCAN", "program": "dft", "known_error": "Its classing of a given order agreed with a second analysis for all 137 antiferromagnets in our tests, so it is as sure as the calculated order and structure."}, "notes": ["In the calculated order, spins are opposed in all of the Mn–Mn pairs at 2.83 Å and in none at 4.00 Å. The real crystal's pattern can be another.", "The values leave out spin–orbit coupling.", "The remaining notes are on the crystal's structure and ground state.", "r²SCAN binds trivalent Yb too weakly, by about 0.6 eV for each Yb atom beyond its usual error, and divalent YbCl₂ by 0.4, in our tests against measurement. It also puts Yb's filled 4f levels too high, which narrows the gap of a compound of divalent Yb or closes it.", "r²SCAN can give a metal moments that are too large, or that the real one lacks, and can choose the wrong order.", "r²SCAN's large moments on Mn made several metals' volumes over 5% too large in our tests."], "caution": "The crystal's structure or ground state is in some doubt; see the notes after the results.", "values": {"is_altermagnet": false, "largest_spin_moment_within_a_sphere_μB": 3.28}, "structure": {"cell": {"a": 4.003, "c": 10.434}, "sites": [["Yb", "2a", 0, 0, 0], ["Mn", "4d", 0, 0.5, 0.25], ["Si", "4e", 0, 0, 0.3857]], "relaxed_in": "r²SCAN", "starting_structure": "a calculated one from the Materials Project"}, "ground_state": {"method": "r²SCAN", "program": "dft", "energy_above_hull_meV_per_atom": 0, "magnetic_order": "antiferromagnetic"}, "notes_on_the_results": {"notes": ["It isn't an altermagnet, since an inversion takes one spin's atoms to the other's, which makes the two spins' bands the same at every k-point. None of the orders that were searched is one.", "The remaining notes are on the crystal's structure and ground state.", "Spin–orbit coupling takes the ground state's density of states at the Fermi level from 0.56 to 0.90 per eV per atom. So large a change may come from a sharp peak, and is then unreliable."]}}